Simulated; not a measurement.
{"formula": "K4P2S6", "space_group": "P2_1/c", "property": "Bader charges", "method": {"name": "r²SCAN+rVV10, with Bader's analysis of the density", "program": "our DFT code", "known_error": "In our tests on over 100 crystals, our DFT code's and VASP's mean charges of an element differed by 0.01 e in the median, and by about 0.3 e at most, in perchlorates, where our DFT code's match a calculation with all the electrons."}, "notes": ["Sites are numbered by element in the order of the structure's list, and are given only where an element's atoms differ by 0.05 e or more.", "A Bader charge is not an oxidation state: in a salt it's usually smaller, and in an alloy it also counts how the atoms share the space.", "Our own script averages the atoms' charges, and gives any maximum of the density on a bond between two like atoms of a non-metal or metalloid to those atoms.", "The remaining notes are on the crystal's structure and ground state.", "The gap in r²SCAN+rVV10 is typically 20 to 30% too narrow, by our tests."], "values": {"mean_charges_e": {"K": 0.83, "P": 1.34, "S": -1.0}, "charges_of_unlike_sites_e": {"P1": 1.38, "P2": 1.3}, "mean_basin_volumes_Å3": {"K": 21.7, "P": 10.9, "S": 35.0}}, "structure": {"cell": {"a": 13.067, "b": 11.826, "c": 8.361, "beta": 91.32}, "sites": [["K", "4e", 0.0651, 0.1935, 0.3627], ["K", "4e", 0.2078, 0.6175, 0.7733], ["K", "4e", 0.3253, 0.57, 0.339], ["K", "4e", 0.4055, 0.236, 0.2266], ["P", "4e", 0.0709, 0.5032, 0.4245], ["P", "4e", 0.4279, 0.5329, 0.9377], ["S", "4e", 0.0319, 0.0515, 0.7038], ["S", "4e", 0.1094, 0.6699, 0.4295], ["S", "4e", 0.1781, 0.0962, 0.0362], ["S", "4e", 0.3126, 0.0719, 0.5015], ["S", "4e", 0.4079, 0.6928, 0.0204], ["S", "4e", 0.4536, 0.531, 0.6994]], "relaxed_in": "r²SCAN+rVV10", "starting_structure": "a calculated one from the Materials Project"}, "ground_state": {"method": "r²SCAN+rVV10", "program": "our DFT code", "energy_above_hull_meV_per_atom": 0, "magnetic_order": "none"}, "notes_on_the_results": {"notes": ["The remaining notes are on the crystal's structure and ground state.", "An estimate puts this formula's other structure higher. It rests on a stored DFT result in ABINIT's r²SCAN, shifted by a fit to the scale of our DFT code's r²SCAN+rVV10. Only the shift depends on a structure that a learned potential relaxed."]}, "run_times": {"this_property": ["Our DFT code, r²SCAN+rVV10 single point with Bader charges (48 atoms, 36 k-points): 47 s on 16 vCPUs (Intel Xeon)."]}}